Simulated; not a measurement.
{"material": "amorphous Hf₅₉Si₂₉Y₁₂ oxide", "nominal_atomic_percent": {"Hf": 20.07, "O": 65.99, "Si": 9.86, "Y": 4.08}, "how_its_cells_were_made": "The learned potential PET-MAD-S 1.6 cooled 6 melts of about 100 atoms (starting temperature 4200 to 4500 K) at 93 to 99 K/ps, with its pressure corrected to DFT's, to 45% of their starting temperature, and then to 300 K in a few ps. VASP, in r²SCAN+rVV10 without spin, then relaxed each glass's atoms and volume at 0 K. Springs kept the hot anions from pairing. So fast a quench leaves more disorder than a real glass has, and the composition may really crystallise or unmix.", "cell": "Number 3 of 6. One cell's values scatter about the glass's.", "atoms_in_the_cell": {"Hf": 20, "O": 66, "Si": 10, "Y": 4}, "structure": {"method": "A learned potential's quench, last relaxed in r²SCAN+rVV10 by our DFT code.", "cubic_cell_side_angstrom": 10.798, "positions_angstrom": {"Hf": [[2.69, 4.3, 0.98], [0.86, 5.93, 3.23], [9.34, 0.12, 1.45], [3.07, 4.99, 8.06], [6.91, 10.28, 6.97], [10.15, 0.8, 5.56], [3.74, 10.24, 8.32], [4.28, 2.31, 6.62], [8.38, 6.44, 2.65], [3.95, 10.15, 5.12], [9.44, 4.57, 5.37], [10.23, 2.87, 2.91], [5.89, 9.42, 2.64], [3.03, 7.41, 0.2], [6.34, 4.13, 4.23], [7.52, 1.19, 3.78], [7.71, 8.84, 9.93], [6.27, 7.44, 5.06], [5.06, 7.51, 8.01], [6.57, 3.31, 1.07]], "O": [[3.23, 4.09, 6.16], [7.62, 7.05, 0.84], [8.33, 0.25, 10.42], [5.41, 8.75, 6.34], [1.5, 3.53, 8.3], [9.44, 7.69, 3.88], [3.77, 0.06, 10.2], [2.85, 8.8, 1.58], [2.26, 6.11, 1.71], [2.56, 6.01, 4.45], [1.25, 6.13, 7.86], [6.0, 3.24, 6.1], [0.21, 5.7, 5.17], [10.58, 2.83, 4.92], [2.7, 1.21, 7.77], [9.58, 7.38, 6.54], [8.8, 4.95, 7.3], [0.13, 1.41, 7.24], [4.2, 3.96, 3.78], [0.92, 7.7, 10.53], [5.17, 5.73, 5.06], [9.73, 4.83, 3.12], [3.57, 1.4, 4.92], [5.71, 9.62, 8.64], [5.93, 10.73, 4.28], [8.15, 3.11, 4.4], [8.35, 2.11, 1.88], [2.78, 9.42, 6.6], [2.46, 2.18, 0.92], [0.4, 9.47, 1.85], [9.38, 9.02, 0.38], [7.04, 4.8, 2.36], [6.03, 1.34, 10.73], [6.03, 2.39, 3.03], [7.75, 2.93, 10.03], [0.68, 3.79, 0.1], [4.69, 0.2, 1.88], [4.55, 3.58, 1.17], [2.41, 10.4, 3.64], [3.53, 8.28, 9.2], [7.77, 8.92, 5.46], [7.75, 5.72, 4.7], [6.5, 4.9, 10.55], [6.37, 7.36, 9.6], [8.2, 0.74, 5.75], [0.01, 1.55, 1.33], [7.08, 1.23, 8.19], [2.64, 5.45, 10.09], [4.92, 0.36, 6.83], [9.75, 0.84, 3.51], [3.53, 6.69, 6.9], [10.3, 6.81, 1.64], [10.43, 9.6, 5.53], [4.63, 8.55, 3.98], [8.22, 9.39, 8.15], [4.85, 6.78, 0.82], [1.32, 3.87, 2.71], [1.34, 7.96, 3.72], [7.0, 6.82, 7.11], [6.85, 7.7, 3.16], [0.87, 1.35, 9.68], [4.44, 3.21, 8.39], [4.97, 5.6, 8.54], [6.06, 9.53, 0.48], [7.74, 10.34, 2.5], [9.02, 6.87, 9.1]], "Si": [[1.01, 2.19, 0.23], [1.3, 1.94, 8.2], [6.27, 6.44, 0.15], [9.32, 8.44, 5.29], [7.39, 1.38, 9.74], [8.57, 6.6, 7.56], [5.06, 0.05, 0.31], [3.69, 5.01, 4.89], [1.83, 9.17, 2.78], [10.69, 8.2, 0.88]], "Y": [[1.62, 7.4, 6.11], [6.47, 4.06, 8.34], [0.22, 5.63, 9.54], [3.73, 1.95, 2.84]]}}, "density": {"method": "The volume that VASP's r²SCAN+rVV10 gave after the learned potential's quench.", "known_error": "It was 4% from the measured density (root mean square) in 45 oxide glasses and dense films.", "g_per_cm3": 6.94}, "thermal_conductivity": {"method": "Calculated by the harmonic theory of Allen and Feldman, in r²SCAN+rVV10 without spin, by our plane-wave PAW DFT code. That relaxed the cell's atoms again at its volume, to 0.003 eV/Å, and found its force constants by perturbation theory, at 500 eV and Γ. They were interpolated to 4×4×4 wavevectors, with the long-ranged forces of the Born charges. A mode's diffusivity sums its couplings to the others by the heat flux, and we gave that sum's delta function a Gaussian's standard deviation of 1.2 meV, which is four spacings of the lower half of the modes. The modes have Bose–Einstein statistics, and the structure is frozen at every temperature. Anharmonicity, the long free paths of sound waves, any electrons' heat and a film's interfaces are left out.", "known_error": "It usually reads low, and it failed its check on films. For about 55 bulk oxide glasses at room temperature, it gave a median 0.8 of the measured value, and 0.65 to 1.1 for eight in ten. About a quarter of those were measured as diffusivities, which we multiplied by our own heat capacities. For 19 oxide and nitride films the median was 0.8 too, but that range was 0.5 to 1.6, and it predicted the changes between one laboratory's films no better than assuming none. In–Zn and In–Ga–Zn oxides read 0.45 to 0.75, and no oxide of Hf or Zr could be checked. Other temperatures are nearly unchecked, and the cold values can be much lower still, as Si₃N₄'s was at 100 K.", "at_300_k_w_per_m_k": 0.687, "along_x_y_and_z_at_300_k_w_per_m_k": [0.595, 0.724, 0.743], "by_temperature_w_per_m_k": {"100 K": 0.333, "150 K": 0.463, "200 K": 0.562, "250 K": 0.634, "300 K": 0.687, "400 K": 0.757, "500 K": 0.798, "600 K": 0.823}}, "dielectric_response": {"method": "Perturbation theory in r²SCAN+rVV10 by our DFT code, on a shifted 2×2×2 mesh, with the ions' part from the harmonic modes at Γ. One soft mode can dominate that part in a cell.", "known_error": "These weren't themselves checked against measurements. In 356 oxide cells both constants were a median 2% above those of a method in VASP, whose static constant erred by about 25% against measured oxides. That one was 1.6 to 1.8 times too high for five of nine films with much La or Zr, and only 0.4 to 0.6 of the four highest measured constants, those of Nb₂O₅, SrTa₂O₆, LaLuO₃ and a bismuth borate.", "electronic_dielectric_constant": 3.65, "static_dielectric_constant": 14.0, "mean_born_charges_e": {"Hf": 4.72, "O": -2.19, "Si": 3.44, "Y": 3.89}}, "run_times": ["r²SCAN+rVV10 relaxation, perturbation theory with a field and Allen–Feldman sums in our DFT code (100 atoms): 693 s on 16 vCPUs (AMD EPYC)."]}